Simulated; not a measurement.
{"material": "amorphous Si₀.₆Hf₀.₄O₁.₂₂N₀.₅₂ on 4H-SiC", "family": "amorphous insulators on GaN and silicon carbide", "design": {"channel": "4H-SiC", "host": "Si", "guest": "Hf", "share": 0.4, "nitrogen": 0.3}, "what": "one periodic stack of amorphous Si₀.₆Hf₀.₄O₁.₂₂N₀.₅₂ and 4H-SiC(0001), with two interfaces", "formula": "Hf16C120H24N24O56Si144", "method": "Quenched from the melt with the learned potential PET-MAD, and partly relaxed in r²SCAN with the channel's inner planes held. The barriers use this stack's line-up, HSE06 edges for the channel, and dielectric-dependent PBE0 edges for the vibrating glass. The channel is two mirrored halves, whose backs are capped with hydrogen and face each other across a gap.", "check_against_measurements": {"summary": "Barriers for holes were compared with 18 photoemission values from three groups, mostly of simple oxides on GaN. A change of insulator within one group's values was 0.63 eV off, against 1.03 eV for predicting no change, but among the metal oxides alone it was hardly better than predicting no change. Barriers for electrons failed the same check (1.6 eV off, no better than no change), and oxynitrides, the interface's own dipole and the other properties are unchecked.", "properties": {"barrier for holes": {"bar": "missed, with an error in a change of 0.63 eV, where 0.5 was allowed and predicting no change gives 1.03", "least_change_taken_as_resolved": "0.65 eV"}}, "failed": {"barrier for electrons": "an error in a change of 1.63 eV, against a bar of 0.50 and 1.60 for predicting no change"}}, "known_limit": "Against 12 measured cases on GaN and SiC, ten of this method's conduction edges were within about 0.8 eV, as often high as low. MgO's was about 3 eV too low, and that of an oxide of Al and Ti 1.5 eV too high. So a change in the barrier for electrons between insulators was no better than predicting none.", "caveats": ["By our own rule, a cell is partly crystallised if its cations' strongest Bragg peak is over half a perfect crystal's. Glassy ones have 0.15 to 0.4 of it, and some lie between.", "The hybrid's gaps of these glasses can miss those of real films by about 2 eV either way. Silica's is 9.9 eV against a measured 8.9 (Afanas'ev and Stesmans, 2000), and MgO's barriers on GaN are 2.3 eV for holes and 0.1 for electrons, against a measured 1.2 and 2.8 (Supardan and colleagues, 2019)."], "against_photoemission": "This very pair wasn't compared. In the check's SiO₂ on 4H-SiC, the insulator's conduction edge over the channel's valence edge is 0.13 eV above one group's measured value, and the barrier for holes is 0.88 eV above one group's measured value. Nitrogen moves the valence edge, and this design may miss by another amount.", "quench_ps": 13.8, "partly_crystallised": false, "strongest_bragg_peak_of_the_cations": 0.169, "barriers_ev": {"electrons": 1.448, "holes": 1.262}, "r2scan_gap_at_one_k_point_ev": 2.825, "largest_force_left_ev_angstrom": 0.142, "structure_from_learned_potential": {"lattice_angstrom": [[9.228, 5.328, 0.0], [-9.228, 5.328, 0.0], [0.0, 0.0, 45.609]], "sites_fractional": [["Si", 0.9987, 0.4968, 0.602], ["Si", 0.1621, 0.8358, 0.6009], ["Si", 0.9957, 1.0, 0.6001], ["Si", 0.167, 0.3352, 0.6011], ["Si", 0.3276, 0.6622, 0.5993], ["Si", 0.3356, 0.1663, 0.6012], ["Si", 0.5023, 0.501, 0.5999], ["Si", 0.6619, 0.8328, 0.5994], ["Si", 0.4906, 0.9938, 0.6021], ["Si", 0.6704, 0.3314, 0.6004], ["Si", 0.8316, 0.6706, 0.6035], ["Si", 0.8311, 0.164, 0.5992], ["C", 0.162, 0.6658, 0.5879], ["C", 0.3306, 0.9993, 0.5868], ["C", 0.1672, 0.1675, 0.5888], ["C", 0.3332, 0.499, 0.5865], ["C", 0.4938, 0.8307, 0.5871], ["C", 0.5026, 0.3321, 0.5873], ["C", 0.6669, 0.6674, 0.5866], ["C", 0.8306, 0.9995, 0.5857], ["C", 0.6611, 0.1615, 0.5875], ["C", 0.834, 0.5021, 0.589], ["C", 0.9965, 0.8332, 0.587], ["C", 0.9995, 0.3326, 0.5865], ["Si", 0.1653, 0.6663, 0.5459], ["Si", 0.3332, 0.0001, 0.5456], ["Si", 0.1667, 0.1667, 0.5461], ["Si", 0.3334, 0.4999, 0.5453], ["Si", 0.4988, 0.8329, 0.5455], ["Si", 0.5008, 0.3328, 0.5456], ["Si", 0.6673, 0.6669, 0.5456], ["Si", 0.8331, 1.0, 0.545], ["Si", 0.665, 0.1655, 0.5457], ["Si", 0.8337, 0.5011, 0.5463], ["Si", 0.9989, 0.8329, 0.5458], ["Si", 0.0002, 0.3334, 0.5455], ["C", 0.1667, 0.5, 0.532], ["C", 0.3333, 0.8333, 0.532], ["C", 0.1667, 1.0, 0.532], ["C", 0.3333, 0.3333, 0.532], ["C", 0.5, 0.6667, 0.532], ["C", 0.5, 0.1667, 0.532], ["C", 0.6667, 0.5, 0.532], ["C", 0.8333, 0.8333, 0.532], ["C", 0.6667, 1.0, 0.532], ["C", 0.8333, 0.3333, 0.532], ["C", 0.0, 0.6667, 0.532], ["C", 0.0, 0.1667, 0.532], ["Si", 0.1667, 0.5, 0.4904], ["Si", 0.3333, 0.8333, 0.4904], ["Si", 0.1667, 1.0, 0.4904], ["Si", 0.3333, 0.3333, 0.4904], ["Si", 0.5, 0.6667, 0.4904], ["Si", 0.5, 0.1667, 0.4904], ["Si", 0.6667, 0.5, 0.4904], ["Si", 0.8333, 0.8333, 0.4904], ["Si", 0.6667, 1.0, 0.4904], ["Si", 0.8333, 0.3333, 0.4904], ["Si", 0.0, 0.6667, 0.4904], ["Si", 0.0, 0.1667, 0.4904], ["C", 0.1667, 0.6667, 0.4766], ["C", 0.3333, 0.0, 0.4766], ["C", 0.1667, 0.1667, 0.4766], ["C", 0.3333, 0.5, 0.4766], ["C", 0.5, 0.8333, 0.4766], ["C", 0.5, 0.3333, 0.4766], ["C", 0.6667, 0.6667, 0.4766], ["C", 0.8333, 0.0, 0.4766], ["C", 0.6667, 0.1667, 0.4766], ["C", 0.8333, 0.5, 0.4766], ["C", 0.0, 0.8333, 0.4766], ["C", 0.0, 0.3333, 0.4766], ["Si", 0.1667, 0.6667, 0.4352], ["Si", 0.3333, 0.0, 0.4352], ["Si", 0.1667, 0.1667, 0.4352], ["Si", 0.3333, 0.5, 0.4352], ["Si", 0.5, 0.8333, 0.4352], ["Si", 0.5, 0.3333, 0.4352], ["Si", 0.6667, 0.6667, 0.4352], ["Si", 0.8333, 0.0, 0.4352], ["Si", 0.6667, 0.1667, 0.4352], ["Si", 0.8333, 0.5, 0.4352], ["Si", 0.0, 0.8333, 0.4352], ["Si", 0.0, 0.3333, 0.4352], ["C", 1.0, 0.5, 0.4215], ["C", 0.1667, 0.8333, 0.4215], ["C", 0.0, 0.0, 0.4215], ["C", 0.1667, 0.3333, 0.4215], ["C", 0.3333, 0.6667, 0.4215], ["C", 0.3333, 0.1667, 0.4215], ["C", 0.5, 0.5, 0.4215], ["C", 0.6667, 0.8333, 0.4215], ["C", 0.5, 1.0, 0.4215], ["C", 0.6667, 0.3333, 0.4215], ["C", 0.8333, 0.6667, 0.4215], ["C", 0.8333, 0.1667, 0.4215], ["Si", 1.0, 0.5, 0.38], ["Si", 0.1667, 0.8333, 0.38], ["Si", 0.0, 0.0, 0.38], ["Si", 0.1667, 0.3333, 0.38], ["Si", 0.3333, 0.6667, 0.38], ["Si", 0.3333, 0.1667, 0.38], ["Si", 0.5, 0.5, 0.38], ["Si", 0.6667, 0.8333, 0.38], ["Si", 0.5, 1.0, 0.38], ["Si", 0.6667, 0.3333, 0.38], ["Si", 0.8333, 0.6667, 0.38], ["Si", 0.8333, 0.1667, 0.38], ["C", 0.1667, 0.6667, 0.3662], ["C", 0.3333, 0.0, 0.3662], ["C", 0.1667, 0.1667, 0.3662], ["C", 0.3333, 0.5, 0.3662], ["C", 0.5, 0.8333, 0.3662], ["C", 0.5, 0.3333, 0.3662], ["C", 0.6667, 0.6667, 0.3662], ["C", 0.8333, 0.0, 0.3662], ["C", 0.6667, 0.1667, 0.3662], ["C", 0.8333, 0.5, 0.3662], ["C", 0.0, 0.8333, 0.3662], ["C", 0.0, 0.3333, 0.3662], ["H", 0.1667, 0.6667, 0.3427], ["H", 0.3333, 0.0, 0.3427], ["H", 0.1667, 0.1667, 0.3427], ["H", 0.3333, 0.5, 0.3427], ["H", 0.5, 0.8333, 0.3427], ["H", 0.5, 0.3333, 0.3427], ["H", 0.6667, 0.6667, 0.3427], ["H", 0.8333, 0.0, 0.3427], ["H", 0.6667, 0.1667, 0.3427], ["H", 0.8333, 0.5, 0.3427], ["H", 0.0, 0.8333, 0.3427], ["H", 0.0, 0.3333, 0.3427], ["Si", 0.9992, 0.5026, 0.0003], ["Si", 0.1651, 0.8362, 0.0004], ["Si", 0.9991, 0.0004, 0.9998], ["Si", 0.1617, 0.33, 0.0012], ["Si", 0.3214, 0.6622, 0.997], ["Si", 0.3369, 0.174, 0.001], ["Si", 0.503, 0.5168, 0.9973], ["Si", 0.6685, 0.8411, 0.9995], ["Si", 0.4983, 0.0079, 0.9987], ["Si", 0.6683, 0.3382, 0.0003], ["Si", 0.8302, 0.6645, 0.0016], ["Si", 0.8313, 0.1707, 0.001], ["C", 0.1656, 0.6694, 0.0139], ["C", 0.3326, 0.0038, 0.0139], ["C", 0.166, 0.166, 0.0139], ["C", 0.3314, 0.5019, 0.0121], ["C", 0.4951, 0.8344, 0.0103], ["C", 0.503, 0.3457, 0.0128], ["C", 0.6665, 0.6742, 0.0134], ["C", 0.8333, 0.0036, 0.0138], ["C", 0.6646, 0.1692, 0.0141], ["C", 0.8328, 0.5003, 0.0153], ["C", 0.9975, 0.8343, 0.0136], ["C", 0.9986, 0.3352, 0.0143], ["Si", 0.1668, 0.6671, 0.0551], ["Si", 0.3335, 0.0006, 0.0552], ["Si", 0.1664, 0.1661, 0.0553], ["Si", 0.3335, 0.5007, 0.0546], ["Si", 0.4984, 0.8334, 0.054], ["Si", 0.5009, 0.3367, 0.0548], ["Si", 0.6661, 0.6675, 0.0551], ["Si", 0.8332, 0.0002, 0.0552], ["Si", 0.666, 0.1671, 0.0553], ["Si", 0.8331, 0.4995, 0.0558], ["Si", 0.9996, 0.8334, 0.0552], ["Si", 0.9995, 0.3337, 0.0555], ["C", 0.1667, 0.5, 0.0689], ["C", 0.3333, 0.8333, 0.0689], ["C", 0.1667, 1.0, 0.0689], ["C", 0.3333, 0.3333, 0.0689], ["C", 0.5, 0.6667, 0.0689], ["C", 0.5, 0.1667, 0.0689], ["C", 0.6667, 0.5, 0.0689], ["C", 0.8333, 0.8333, 0.0689], ["C", 0.6667, 1.0, 0.0689], ["C", 0.8333, 0.3333, 0.0689], ["C", 0.0, 0.6667, 0.0689], ["C", 0.0, 0.1667, 0.0689], ["Si", 0.1667, 0.5, 0.1104], ["Si", 0.3333, 0.8333, 0.1104], ["Si", 0.1667, 1.0, 0.1104], ["Si", 0.3333, 0.3333, 0.1104], ["Si", 0.5, 0.6667, 0.1104], ["Si", 0.5, 0.1667, 0.1104], ["Si", 0.6667, 0.5, 0.1104], ["Si", 0.8333, 0.8333, 0.1104], ["Si", 0.6667, 1.0, 0.1104], ["Si", 0.8333, 0.3333, 0.1104], ["Si", 0.0, 0.6667, 0.1104], ["Si", 0.0, 0.1667, 0.1104], ["C", 0.1667, 0.6667, 0.1242], ["C", 0.3333, 0.0, 0.1242], ["C", 0.1667, 0.1667, 0.1242], ["C", 0.3333, 0.5, 0.1242], ["C", 0.5, 0.8333, 0.1242], ["C", 0.5, 0.3333, 0.1242], ["C", 0.6667, 0.6667, 0.1242], ["C", 0.8333, 0.0, 0.1242], ["C", 0.6667, 0.1667, 0.1242], ["C", 0.8333, 0.5, 0.1242], ["C", 0.0, 0.8333, 0.1242], ["C", 0.0, 0.3333, 0.1242], ["Si", 0.1667, 0.6667, 0.1656], ["Si", 0.3333, 0.0, 0.1656], ["Si", 0.1667, 0.1667, 0.1656], ["Si", 0.3333, 0.5, 0.1656], ["Si", 0.5, 0.8333, 0.1656], ["Si", 0.5, 0.3333, 0.1656], ["Si", 0.6667, 0.6667, 0.1656], ["Si", 0.8333, 0.0, 0.1656], ["Si", 0.6667, 0.1667, 0.1656], ["Si", 0.8333, 0.5, 0.1656], ["Si", 0.0, 0.8333, 0.1656], ["Si", 0.0, 0.3333, 0.1656], ["C", 1.0, 0.5, 0.1793], ["C", 0.1667, 0.8333, 0.1793], ["C", 0.0, 0.0, 0.1793], ["C", 0.1667, 0.3333, 0.1793], ["C", 0.3333, 0.6667, 0.1793], ["C", 0.3333, 0.1667, 0.1793], ["C", 0.5, 0.5, 0.1793], ["C", 0.6667, 0.8333, 0.1793], ["C", 0.5, 1.0, 0.1793], ["C", 0.6667, 0.3333, 0.1793], ["C", 0.8333, 0.6667, 0.1793], ["C", 0.8333, 0.1667, 0.1793], ["Si", 1.0, 0.5, 0.2208], ["Si", 0.1667, 0.8333, 0.2208], ["Si", 0.0, 0.0, 0.2208], ["Si", 0.1667, 0.3333, 0.2208], ["Si", 0.3333, 0.6667, 0.2208], ["Si", 0.3333, 0.1667, 0.2208], ["Si", 0.5, 0.5, 0.2208], ["Si", 0.6667, 0.8333, 0.2208], ["Si", 0.5, 1.0, 0.2208], ["Si", 0.6667, 0.3333, 0.2208], ["Si", 0.8333, 0.6667, 0.2208], ["Si", 0.8333, 0.1667, 0.2208], ["C", 0.1667, 0.6667, 0.2346], ["C", 0.3333, 0.0, 0.2346], ["C", 0.1667, 0.1667, 0.2346], ["C", 0.3333, 0.5, 0.2346], ["C", 0.5, 0.8333, 0.2346], ["C", 0.5, 0.3333, 0.2346], ["C", 0.6667, 0.6667, 0.2346], ["C", 0.8333, 0.0, 0.2346], ["C", 0.6667, 0.1667, 0.2346], ["C", 0.8333, 0.5, 0.2346], ["C", 0.0, 0.8333, 0.2346], ["C", 0.0, 0.3333, 0.2346], ["H", 0.1667, 0.6667, 0.2581], ["H", 0.3333, 0.0, 0.2581], ["H", 0.1667, 0.1667, 0.2581], ["H", 0.3333, 0.5, 0.2581], ["H", 0.5, 0.8333, 0.2581], ["H", 0.5, 0.3333, 0.2581], ["H", 0.6667, 0.6667, 0.2581], ["H", 0.8333, 0.0, 0.2581], ["H", 0.6667, 0.1667, 0.2581], ["H", 0.8333, 0.5, 0.2581], ["H", 0.0, 0.8333, 0.2581], ["H", 0.0, 0.3333, 0.2581], ["O", 0.8613, 0.4853, 0.8262], ["Hf", 0.2864, 0.29, 0.7782], ["N", 0.681, 0.4706, 0.6955], ["Hf", 0.1245, 0.6917, 0.9343], ["N", 0.7887, 0.8569, 0.7867], ["O", 0.3759, 0.3648, 0.6886], ["O", 0.9214, 0.3275, 0.7912], ["N", 0.3838, 0.1565, 0.7623], ["O", 0.1787, 0.647, 0.7387], ["O", 0.134, 0.6444, 0.7934], ["N", 0.9993, 0.471, 0.6408], ["N", 0.2983, 0.0768, 0.8624], ["O", 0.4128, 0.9042, 0.7652], ["O", 0.1621, 0.835, 0.9649], ["Si", 0.0698, 0.0863, 0.716], ["O", 0.146, 0.3112, 0.9657], ["O", 0.7897, 0.616, 0.8684], ["Si", 0.1693, 0.4943, 0.6533], ["N", 0.6656, 0.8409, 0.6366], ["Hf", 0.8983, 0.0778, 0.7764], ["O", 0.7892, 0.0121, 0.8982], ["O", 0.1752, 0.0386, 0.6975], ["O", 0.0029, 0.0704, 0.855], ["O", 0.6276, 0.4737, 0.9145], ["O", 0.4967, 0.3659, 0.867], ["Si", 0.8418, 0.6235, 0.8355], ["Si", 0.3584, 0.7481, 0.8954], ["O", 0.2, 0.228, 0.7338], ["N", 0.4932, 0.4284, 0.7417], ["Si", 0.3568, 0.0067, 0.7769], ["O", 0.8279, 0.1761, 0.635], ["O", 0.8237, 0.2743, 0.6864], ["Hf", 0.8514, 0.6656, 0.6867], ["O", 0.5093, 0.5684, 0.96], ["O", 0.3334, 0.262, 0.82], ["N", 0.2308, 0.9395, 0.8017], ["Si", 0.6019, 0.1062, 0.843], ["O", 0.3486, 0.379, 0.9119], ["N", 0.2949, 0.8608, 0.9053], ["Hf", 0.6884, 0.8529, 0.72], ["O", 0.5333, 0.0505, 0.8754], ["O", 0.3554, 0.1679, 0.6373], ["O", 0.0303, 0.6642, 0.6957], ["O", 0.5465, 0.2094, 0.8282], ["O", 0.1651, 0.8555, 0.6363], ["O", 0.5294, 0.6763, 0.691], ["Si", 0.6683, 0.7432, 0.8139], ["Hf", 0.9736, 0.4917, 0.761], ["Hf", 0.1284, 0.0218, 0.8311], ["O", 0.5035, 0.0425, 0.963], ["N", 0.8321, 0.6973, 0.6411], ["Hf", 0.9453, 0.1993, 0.8698], ["O", 0.9771, 0.3531, 0.7336], ["O", 0.7799, 0.4596, 0.7512], ["O", 0.9935, 0.003, 0.9637], ["O", 0.4676, 0.1634, 0.6871], ["O", 0.2878, 0.6332, 0.961], ["O", 0.0342, 0.2617, 0.9122], ["Si", 0.8775, 0.8062, 0.7597], ["O", 0.4936, 0.7209, 0.7416], ["Si", 0.8392, 0.3148, 0.6522], ["N", 0.9972, 0.7816, 0.8293], ["Si", 0.8309, 0.4998, 0.9509], ["Si", 0.1798, 0.6649, 0.703], ["N", 0.7659, 0.692, 0.7329], ["Si", 0.4999, 0.8019, 0.8368], ["O", 0.2164, 0.5908, 0.9064], ["N", 0.7436, 0.7521, 0.913], ["N", 0.659, 0.8143, 0.8507], ["O", 0.1748, 0.3591, 0.6371], ["O", 0.9871, 0.1565, 0.6977], ["N", 0.9492, 0.9692, 0.7411], ["Si", 0.6818, 0.8357, 0.8884], ["Hf", 0.9057, 0.0838, 0.9379], ["N", 0.9871, 0.5075, 0.9631], ["Si", 0.6722, 0.5037, 0.7335], ["Hf", 0.2265, 0.4376, 0.9316], ["Si", 0.4229, 0.2316, 0.8446], ["O", 0.7049, 0.6124, 0.8162], ["N", 0.0883, 0.1373, 0.793], ["Hf", 0.3869, 0.2226, 0.721], ["O", 0.8323, 0.8542, 0.6848], ["N", 0.909, 0.5938, 0.9186], ["Hf", 0.5272, 0.3624, 0.6636], ["O", 0.808, 0.6306, 0.9667], ["O", 0.9698, 0.9918, 0.6357], ["Si", 0.903, 0.3562, 0.8263], ["N", 0.2092, 0.5319, 0.6889], ["O", 0.6338, 0.9559, 0.6915], ["N", 0.517, 0.7589, 0.9093], ["N", 0.4568, 0.1829, 0.9139], ["Si", 0.5052, 0.1881, 0.9498], ["O", 0.5303, 0.9575, 0.8237], ["O", 0.3083, 0.6439, 0.6361], ["Si", 0.7775, 0.6155, 0.9032], ["Si", 0.8847, 0.2145, 0.7129], ["Si", 0.4757, 0.3459, 0.9021], ["Hf", 0.4993, 0.8153, 0.6648], ["Si", 0.6018, 0.7155, 0.9382], ["O", 0.6967, 0.3308, 0.6383], ["Si", 0.091, 0.7713, 0.8002], ["O", 0.8275, 0.1626, 0.9649], ["O", 0.5092, 0.4917, 0.635], ["O", 0.3112, 0.8224, 0.6885], ["Si", 0.3803, 0.0313, 0.8903], ["O", 0.7836, 0.0853, 0.7369], ["O", 0.4651, 0.9698, 0.6383], ["Hf", 0.2973, 0.9881, 0.6666], ["O", 0.9821, 0.7412, 0.7706], ["O", 0.3684, 0.7362, 0.8598], ["N", 0.4913, 0.7029, 0.8066], ["O", 0.2789, 0.4746, 0.7633], ["Hf", 0.3495, 0.6896, 0.7734], ["N", 0.6704, 0.3383, 0.9615], ["O", 0.3649, 0.1879, 0.9656], ["N", 0.7827, 0.1947, 0.8427], ["Hf", 0.3779, 0.5165, 0.718], ["O", 0.6795, 0.8494, 0.9624], ["O", 0.0418, 0.3847, 0.8464], ["Si", 0.8217, 0.8526, 0.649]]}, "structure_after_r2scan": {"lattice_angstrom": [[9.228, 5.328, 0.0], [-9.228, 5.328, 0.0], [0.0, 0.0, 45.609]], "sites_fractional": [["Si", 0.0009, 0.4957, 0.602], ["Si", 0.1642, 0.8348, 0.601], ["Si", 0.9974, 0.9985, 0.6002], ["Si", 0.1686, 0.334, 0.601], ["Si", 0.3299, 0.6615, 0.5992], ["Si", 0.3375, 0.1652, 0.6013], ["Si", 0.5033, 0.4996, 0.6001], ["Si", 0.6641, 0.8316, 0.5998], ["Si", 0.4933, 0.9925, 0.6021], ["Si", 0.6728, 0.3301, 0.6006], ["Si", 0.8335, 0.6687, 0.6034], ["Si", 0.8332, 0.163, 0.5992], ["C", 0.164, 0.6652, 0.5878], ["C", 0.3327, 0.9983, 0.5869], ["C", 0.1686, 0.1663, 0.5888], ["C", 0.3348, 0.498, 0.5865], ["C", 0.4962, 0.8298, 0.5872], ["C", 0.5045, 0.3314, 0.5875], ["C", 0.6681, 0.6661, 0.5867], ["C", 0.8324, 0.9987, 0.5859], ["C", 0.6632, 0.1605, 0.5875], ["C", 0.8358, 0.5007, 0.5889], ["C", 0.9985, 0.8322, 0.587], ["C", 0.001, 0.3314, 0.5865], ["Si", 0.1654, 0.6661, 0.5459], ["Si", 0.3334, 0.9998, 0.5457], ["Si", 0.1669, 0.1665, 0.5462], ["Si", 0.3337, 0.4997, 0.5454], ["Si", 0.4992, 0.8327, 0.5456], ["Si", 0.5013, 0.3327, 0.5458], ["Si", 0.6675, 0.6666, 0.5458], ["Si", 0.8332, 0.9997, 0.5452], ["Si", 0.665, 0.165, 0.5458], ["Si", 0.8341, 0.5009, 0.5463], ["Si", 0.9992, 0.8327, 0.5459], ["Si", 0.0005, 0.3332, 0.5455], ["C", 0.1667, 0.5, 0.532], ["C", 0.3333, 0.8333, 0.532], ["C", 0.1667, 1.0, 0.532], ["C", 0.3333, 0.3333, 0.532], ["C", 0.5, 0.6667, 0.532], ["C", 0.5, 0.1667, 0.532], ["C", 0.6667, 0.5, 0.532], ["C", 0.8333, 0.8333, 0.532], ["C", 0.6667, 1.0, 0.532], ["C", 0.8333, 0.3333, 0.532], ["C", 0.0, 0.6667, 0.532], ["C", 0.0, 0.1667, 0.532], ["Si", 0.1667, 0.5, 0.4904], ["Si", 0.3333, 0.8333, 0.4904], ["Si", 0.1667, 1.0, 0.4904], ["Si", 0.3333, 0.3333, 0.4904], ["Si", 0.5, 0.6667, 0.4904], ["Si", 0.5, 0.1667, 0.4904], ["Si", 0.6667, 0.5, 0.4904], ["Si", 0.8333, 0.8333, 0.4904], ["Si", 0.6667, 1.0, 0.4904], ["Si", 0.8333, 0.3333, 0.4904], ["Si", 0.0, 0.6667, 0.4904], ["Si", 0.0, 0.1667, 0.4904], ["C", 0.1667, 0.6667, 0.4766], ["C", 0.3333, 0.0, 0.4766], ["C", 0.1667, 0.1667, 0.4766], ["C", 0.3333, 0.5, 0.4766], ["C", 0.5, 0.8333, 0.4766], ["C", 0.5, 0.3333, 0.4766], ["C", 0.6667, 0.6667, 0.4766], ["C", 0.8333, 0.0, 0.4766], ["C", 0.6667, 0.1667, 0.4766], ["C", 0.8333, 0.5, 0.4766], ["C", 0.0, 0.8333, 0.4766], ["C", 0.0, 0.3333, 0.4766], ["Si", 0.1667, 0.6667, 0.4352], ["Si", 0.3333, 0.0, 0.4352], ["Si", 0.1667, 0.1667, 0.4352], ["Si", 0.3333, 0.5, 0.4352], ["Si", 0.5, 0.8333, 0.4352], ["Si", 0.5, 0.3333, 0.4352], ["Si", 0.6667, 0.6667, 0.4352], ["Si", 0.8333, 0.0, 0.4352], ["Si", 0.6667, 0.1667, 0.4352], ["Si", 0.8333, 0.5, 0.4352], ["Si", 0.0, 0.8333, 0.4352], ["Si", 0.0, 0.3333, 0.4352], ["C", 1.0, 0.5, 0.4215], ["C", 0.1667, 0.8333, 0.4215], ["C", 0.0, 0.0, 0.4215], ["C", 0.1667, 0.3333, 0.4215], ["C", 0.3333, 0.6667, 0.4215], ["C", 0.3333, 0.1667, 0.4215], ["C", 0.5, 0.5, 0.4215], ["C", 0.6667, 0.8333, 0.4215], ["C", 0.5, 1.0, 0.4215], ["C", 0.6667, 0.3333, 0.4215], ["C", 0.8333, 0.6667, 0.4215], ["C", 0.8333, 0.1667, 0.4215], ["Si", 1.0, 0.5, 0.38], ["Si", 0.1667, 0.8333, 0.38], ["Si", 0.0, 0.0, 0.38], ["Si", 0.1667, 0.3333, 0.38], ["Si", 0.3333, 0.6667, 0.38], ["Si", 0.3333, 0.1667, 0.38], ["Si", 0.5, 0.5, 0.38], ["Si", 0.6667, 0.8333, 0.38], ["Si", 0.5, 1.0, 0.38], ["Si", 0.6667, 0.3333, 0.38], ["Si", 0.8333, 0.6667, 0.38], ["Si", 0.8333, 0.1667, 0.38], ["C", 0.1667, 0.6667, 0.3662], ["C", 0.3333, 0.0, 0.3662], ["C", 0.1667, 0.1667, 0.3662], ["C", 0.3333, 0.5, 0.3662], ["C", 0.5, 0.8333, 0.3662], ["C", 0.5, 0.3333, 0.3662], ["C", 0.6667, 0.6667, 0.3662], ["C", 0.8333, 0.0, 0.3662], ["C", 0.6667, 0.1667, 0.3662], ["C", 0.8333, 0.5, 0.3662], ["C", 0.0, 0.8333, 0.3662], ["C", 0.0, 0.3333, 0.3662], ["H", 0.1667, 0.6667, 0.3427], ["H", 0.3333, 0.0, 0.3427], ["H", 0.1667, 0.1667, 0.3427], ["H", 0.3333, 0.5, 0.3427], ["H", 0.5, 0.8333, 0.3427], ["H", 0.5, 0.3333, 0.3427], ["H", 0.6667, 0.6667, 0.3427], ["H", 0.8333, 0.0, 0.3427], ["H", 0.6667, 0.1667, 0.3427], ["H", 0.8333, 0.5, 0.3427], ["H", 0.0, 0.8333, 0.3427], ["H", 0.0, 0.3333, 0.3427], ["Si", 0.0006, 0.5016, 0.0008], ["Si", 0.1665, 0.8351, 0.0003], ["Si", 0.9998, 0.9991, 0.9999], ["Si", 0.162, 0.3286, 0.0008], ["Si", 0.3236, 0.6625, 0.9978], ["Si", 0.3377, 0.1716, 0.0007], ["Si", 0.5028, 0.5129, 0.9977], ["Si", 0.669, 0.8381, 0.9998], ["Si", 0.4995, 0.0061, 0.999], ["Si", 0.6696, 0.3365, 0.0005], ["Si", 0.8303, 0.6627, 0.0016], ["Si", 0.832, 0.1685, 0.0009], ["C", 0.1668, 0.6688, 0.0143], ["C", 0.3333, 0.0024, 0.014], ["C", 0.1674, 0.1656, 0.0136], ["C", 0.3316, 0.4999, 0.0121], ["C", 0.4967, 0.8337, 0.0107], ["C", 0.5032, 0.3433, 0.0129], ["C", 0.6664, 0.6712, 0.0136], ["C", 0.8338, 0.002, 0.0139], ["C", 0.6659, 0.1677, 0.0142], ["C", 0.8335, 0.4993, 0.0155], ["C", 0.9979, 0.8326, 0.0134], ["C", 0.9996, 0.3335, 0.0143], ["Si", 0.1669, 0.667, 0.0552], ["Si", 0.3334, 0.0001, 0.0551], ["Si", 0.1668, 0.166, 0.0552], ["Si", 0.3333, 0.5, 0.0545], ["Si", 0.4987, 0.8334, 0.0541], ["Si", 0.5009, 0.3363, 0.0547], ["Si", 0.666, 0.6668, 0.0551], ["Si", 0.8333, 0.0, 0.0552], ["Si", 0.6665, 0.1668, 0.0553], ["Si", 0.8332, 0.4993, 0.0558], ["Si", 0.9996, 0.8331, 0.055], ["Si", 0.9997, 0.3333, 0.0554], ["C", 0.1667, 0.5, 0.0689], ["C", 0.3333, 0.8333, 0.0689], ["C", 0.1667, 1.0, 0.0689], ["C", 0.3333, 0.3333, 0.0689], ["C", 0.5, 0.6667, 0.0689], ["C", 0.5, 0.1667, 0.0689], ["C", 0.6667, 0.5, 0.0689], ["C", 0.8333, 0.8333, 0.0689], ["C", 0.6667, 1.0, 0.0689], ["C", 0.8333, 0.3333, 0.0689], ["C", 0.0, 0.6667, 0.0689], ["C", 0.0, 0.1667, 0.0689], ["Si", 0.1667, 0.5, 0.1104], ["Si", 0.3333, 0.8333, 0.1104], ["Si", 0.1667, 1.0, 0.1104], ["Si", 0.3333, 0.3333, 0.1104], ["Si", 0.5, 0.6667, 0.1104], ["Si", 0.5, 0.1667, 0.1104], ["Si", 0.6667, 0.5, 0.1104], ["Si", 0.8333, 0.8333, 0.1104], ["Si", 0.6667, 1.0, 0.1104], ["Si", 0.8333, 0.3333, 0.1104], ["Si", 0.0, 0.6667, 0.1104], ["Si", 0.0, 0.1667, 0.1104], ["C", 0.1667, 0.6667, 0.1242], ["C", 0.3333, 0.0, 0.1242], ["C", 0.1667, 0.1667, 0.1242], ["C", 0.3333, 0.5, 0.1242], ["C", 0.5, 0.8333, 0.1242], ["C", 0.5, 0.3333, 0.1242], ["C", 0.6667, 0.6667, 0.1242], ["C", 0.8333, 0.0, 0.1242], ["C", 0.6667, 0.1667, 0.1242], ["C", 0.8333, 0.5, 0.1242], ["C", 0.0, 0.8333, 0.1242], ["C", 0.0, 0.3333, 0.1242], ["Si", 0.1667, 0.6667, 0.1656], ["Si", 0.3333, 0.0, 0.1656], ["Si", 0.1667, 0.1667, 0.1656], ["Si", 0.3333, 0.5, 0.1656], ["Si", 0.5, 0.8333, 0.1656], ["Si", 0.5, 0.3333, 0.1656], ["Si", 0.6667, 0.6667, 0.1656], ["Si", 0.8333, 0.0, 0.1656], ["Si", 0.6667, 0.1667, 0.1656], ["Si", 0.8333, 0.5, 0.1656], ["Si", 0.0, 0.8333, 0.1656], ["Si", 0.0, 0.3333, 0.1656], ["C", 1.0, 0.5, 0.1793], ["C", 0.1667, 0.8333, 0.1793], ["C", 0.0, 0.0, 0.1793], ["C", 0.1667, 0.3333, 0.1793], ["C", 0.3333, 0.6667, 0.1793], ["C", 0.3333, 0.1667, 0.1793], ["C", 0.5, 0.5, 0.1793], ["C", 0.6667, 0.8333, 0.1793], ["C", 0.5, 1.0, 0.1793], ["C", 0.6667, 0.3333, 0.1793], ["C", 0.8333, 0.6667, 0.1793], ["C", 0.8333, 0.1667, 0.1793], ["Si", 1.0, 0.5, 0.2208], ["Si", 0.1667, 0.8333, 0.2208], ["Si", 0.0, 0.0, 0.2208], ["Si", 0.1667, 0.3333, 0.2208], ["Si", 0.3333, 0.6667, 0.2208], ["Si", 0.3333, 0.1667, 0.2208], ["Si", 0.5, 0.5, 0.2208], ["Si", 0.6667, 0.8333, 0.2208], ["Si", 0.5, 1.0, 0.2208], ["Si", 0.6667, 0.3333, 0.2208], ["Si", 0.8333, 0.6667, 0.2208], ["Si", 0.8333, 0.1667, 0.2208], ["C", 0.1667, 0.6667, 0.2346], ["C", 0.3333, 0.0, 0.2346], ["C", 0.1667, 0.1667, 0.2346], ["C", 0.3333, 0.5, 0.2346], ["C", 0.5, 0.8333, 0.2346], ["C", 0.5, 0.3333, 0.2346], ["C", 0.6667, 0.6667, 0.2346], ["C", 0.8333, 0.0, 0.2346], ["C", 0.6667, 0.1667, 0.2346], ["C", 0.8333, 0.5, 0.2346], ["C", 0.0, 0.8333, 0.2346], ["C", 0.0, 0.3333, 0.2346], ["H", 0.1667, 0.6667, 0.2581], ["H", 0.3333, 0.0, 0.2581], ["H", 0.1667, 0.1667, 0.2581], ["H", 0.3333, 0.5, 0.2581], ["H", 0.5, 0.8333, 0.2581], ["H", 0.5, 0.3333, 0.2581], ["H", 0.6667, 0.6667, 0.2581], ["H", 0.8333, 0.0, 0.2581], ["H", 0.6667, 0.1667, 0.2581], ["H", 0.8333, 0.5, 0.2581], ["H", 0.0, 0.8333, 0.2581], ["H", 0.0, 0.3333, 0.2581], ["O", 0.8793, 0.4846, 0.8266], ["Hf", 0.304, 0.2888, 0.778], ["N", 0.6887, 0.4681, 0.6953], ["Hf", 0.1354, 0.688, 0.9352], ["N", 0.8056, 0.8551, 0.7874], ["O", 0.3846, 0.3612, 0.6894], ["O", 0.9332, 0.324, 0.7909], ["N", 0.4037, 0.1563, 0.762], ["O", 0.1939, 0.6467, 0.7386], ["O", 0.1482, 0.64, 0.7933], ["N", 0.003, 0.4701, 0.641], ["N", 0.3141, 0.074, 0.8617], ["O", 0.4336, 0.9018, 0.7658], ["O", 0.1674, 0.8331, 0.9648], ["Si", 0.0797, 0.0809, 0.7161], ["O", 0.147, 0.3085, 0.9647], ["O", 0.8096, 0.6204, 0.8685], ["Si", 0.1739, 0.494, 0.653], ["N", 0.6689, 0.8382, 0.637], ["Hf", 0.9132, 0.0757, 0.7767], ["O", 0.8152, 0.0174, 0.8993], ["O", 0.183, 0.0324, 0.6975], ["O", 0.0243, 0.0707, 0.8552], ["O", 0.6431, 0.4702, 0.9139], ["O", 0.5141, 0.3628, 0.8661], ["Si", 0.8595, 0.6231, 0.8356], ["Si", 0.3735, 0.7509, 0.8956], ["O", 0.2102, 0.2199, 0.7345], ["N", 0.5029, 0.4245, 0.7419], ["Si", 0.3744, 0.0039, 0.7761], ["O", 0.8313, 0.1746, 0.635], ["O", 0.8333, 0.271, 0.6866], ["Hf", 0.8596, 0.6624, 0.6866], ["O", 0.5041, 0.5616, 0.9592], ["O", 0.3485, 0.258, 0.8196], ["N", 0.2457, 0.9358, 0.8004], ["Si", 0.6204, 0.1059, 0.8436], ["O", 0.3658, 0.3805, 0.9105], ["N", 0.3078, 0.8606, 0.9056], ["Hf", 0.6984, 0.8508, 0.7201], ["O", 0.5494, 0.0506, 0.876], ["O", 0.3594, 0.1667, 0.6372], ["O", 0.0355, 0.6571, 0.6969], ["O", 0.5621, 0.2047, 0.8278], ["O", 0.1677, 0.8522, 0.6365], ["O", 0.5374, 0.6729, 0.6913], ["Si", 0.6862, 0.7425, 0.8148], ["Hf", 0.9855, 0.4903, 0.7607], ["Hf", 0.1446, 0.0202, 0.8302], ["O", 0.5051, 0.0398, 0.9634], ["N", 0.8344, 0.6931, 0.6412], ["Hf", 0.971, 0.2039, 0.8697], ["O", 0.9914, 0.3538, 0.7332], ["O", 0.7894, 0.4527, 0.7508], ["O", 0.9982, 0.0044, 0.9639], ["O", 0.4753, 0.1614, 0.6864], ["O", 0.2904, 0.6342, 0.9619], ["O", 0.0617, 0.278, 0.9111], ["Si", 0.8891, 0.8013, 0.7597], ["O", 0.508, 0.7169, 0.7424], ["Si", 0.8447, 0.3133, 0.6524], ["N", 0.0146, 0.78, 0.8289], ["Si", 0.8354, 0.4987, 0.9511], ["Si", 0.1887, 0.6629, 0.7032], ["N", 0.7763, 0.6873, 0.7331], ["Si", 0.5187, 0.8014, 0.8376], ["O", 0.235, 0.5922, 0.9072], ["N", 0.7529, 0.7477, 0.9136], ["N", 0.6773, 0.8145, 0.8517], ["O", 0.1779, 0.3582, 0.637], ["O", 0.9994, 0.1541, 0.698], ["N", 0.9586, 0.9642, 0.7412], ["Si", 0.701, 0.8406, 0.8895], ["Hf", 0.9358, 0.1084, 0.9385], ["N", 0.9905, 0.5076, 0.9638], ["Si", 0.6821, 0.4988, 0.7334], ["Hf", 0.2555, 0.447, 0.9324], ["Si", 0.4388, 0.2273, 0.844], ["O", 0.7212, 0.6105, 0.8167], ["N", 0.104, 0.1346, 0.7928], ["Hf", 0.397, 0.2173, 0.7208], ["O", 0.837, 0.8502, 0.6849], ["N", 0.9197, 0.5936, 0.9193], ["Hf", 0.5325, 0.3616, 0.6633], ["O", 0.806, 0.6258, 0.9667], ["O", 0.9715, 0.9875, 0.6359], ["Si", 0.9199, 0.3548, 0.8262], ["N", 0.219, 0.532, 0.6885], ["O", 0.6357, 0.9503, 0.6924], ["N", 0.5327, 0.7656, 0.9098], ["N", 0.4664, 0.1809, 0.9138], ["Si", 0.5096, 0.1858, 0.9498], ["O", 0.5526, 0.9577, 0.8243], ["O", 0.3116, 0.644, 0.636], ["Si", 0.7909, 0.6158, 0.9031], ["Si", 0.8975, 0.2134, 0.7129], ["Si", 0.4912, 0.3446, 0.9012], ["Hf", 0.5038, 0.8094, 0.6655], ["Si", 0.6116, 0.7148, 0.9383], ["O", 0.7016, 0.3297, 0.6385], ["Si", 0.1063, 0.7678, 0.7997], ["O", 0.8327, 0.1627, 0.9648], ["O", 0.5095, 0.49, 0.6353], ["O", 0.317, 0.8207, 0.6886], ["Si", 0.394, 0.0297, 0.8901], ["O", 0.7978, 0.0852, 0.737], ["O", 0.4691, 0.967, 0.6384], ["Hf", 0.3067, 0.9863, 0.6658], ["O", 0.9941, 0.7348, 0.7704], ["O", 0.3852, 0.7382, 0.8602], ["N", 0.509, 0.7015, 0.8076], ["O", 0.2927, 0.4721, 0.7635], ["Hf", 0.3658, 0.6859, 0.7743], ["N", 0.6737, 0.3361, 0.9618], ["O", 0.3688, 0.1865, 0.9654], ["N", 0.8017, 0.1972, 0.844], ["Hf", 0.3882, 0.5139, 0.7184], ["O", 0.6812, 0.8408, 0.9635], ["O", 0.0627, 0.3826, 0.8448], ["Si", 0.8244, 0.8482, 0.6492]]}, "definitions": "The barrier for holes is the channel's valence edge less the insulator's, and that for electrons is the insulator's conduction edge less the channel's. By our own rule, the glass's valence edge passes over one filled level for every 20 anions, which in oxides usually puts it 0.2 to 0.7 eV under the highest, and with nitrogen can put it further. Its conduction edge passes over up to as many empty levels that are spread over fewer than ten atoms.", "run_times": ["r²SCAN and HSE06 on the channel's crystal (8 atoms): 8 s on 16 vCPUs (Intel Xeon).", "melt, quench and vibrations of the glass with PET-MAD, 6 runs (115 atoms): 2,382 to 3,202 s each on 4 vCPUs (AMD EPYC).", "r²SCAN relaxation of the glass in the DFT code, 6 runs (115 atoms): 391 to 958 s each on 16 vCPUs (Intel Xeon).", "levels of the glass in the DFT code, once with HSE06 and twice with dielectric-dependent PBE0, 6 runs (115 atoms): 568 to 1,178 s each on 16 vCPUs (Intel Xeon).", "melt and quench of the insulator on the channel with PET-MAD, 10 runs (288 atoms): 1,034 to 2,048 s each on 16 vCPUs (AMD EPYC, Intel Xeon).", "r²SCAN relaxation of the stack in the DFT code, 10 runs (384 atoms): 244 to 732 s each on 16 vCPUs (Intel Xeon)."]}